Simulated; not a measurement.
{"formula": "InRu2O6", "space_group": "P-3m1", "property": "relaxed structure and formation energy", "method": {"name": "r²SCAN", "program": "dft", "known_error": "On oxides and halides in our tests, it missed measured formation enthalpies by 0.07 eV per atom and volumes by 1% on average. Its competing phases and elements may have used any of our builds. Put on one zero, their energies agreed within 0.13 meV per atom in nine of ten, but about one magnetic run in fifty ended in another state."}, "notes": ["A learned potential took the relaxation's first steps, and DFT finished it. No distortion of lower symmetry was looked for, except any that an order of spins or orbitals brings, so the crystal may be unstable against one.", "The hull is built from a list of measured and predicted phases of these elements, in the same method. Most of those were relaxed by a learned potential and then loosely by DFT, which in a few left the potential's cell as it was.", "In our tests the cohesive energies of 22 transition metals missed by 0.4 eV per atom on average, and a compound carries its elements' errors in proportion.", "The states at the Fermi level are averaged over about 0.1 eV.", "A label such as In1 counts that element's sites, in the structure's order.", "The formation energy is relative to tetragonal In, hcp Ru and O₂ molecules.", "Our list of phases has no other structure of this formula, so none was compared.", "Without a U, r²SCAN can turn an insulating oxide or halide with moments into a metal.", "The calculation leaves out spin–orbit coupling, which is strong on Ru, and can change or remove the moments, and with them the order and any gap.", "r²SCAN can give a metal moments that are too large, or that the real one lacks, and can choose the wrong order."], "structure": {"cell": {"a": 8.752, "c": 4.908}, "sites": [["In", "1a", 0, 0, 0], ["In", "2d", "1/3", "2/3", 0.4813], ["Ru", "6g", 0.3581, 0, 0], ["O", "6i", 0.127, 0.873, 0.8086], ["O", "6i", 0.2228, 0.7772, 0.2052], ["O", "6i", 0.4492, 0.5508, 0.7385]], "relaxed_in": "r²SCAN", "before_relaxation": {"source": "a calculated one from the Alexandria database", "space_group": "P-3m1", "cell": {"a": 8.869, "c": 4.987}, "sites": [["In", "1a", 0, 0, 0], ["In", "2d", "1/3", "2/3", 0.4809], ["Ru", "6g", 0.3591, 0, 0], ["O", "6i", 0.1275, 0.8725, 0.8122], ["O", "6i", 0.2225, 0.7775, 0.2035], ["O", "6i", 0.4504, 0.5496, 0.7362]]}}, "values": {"formation_energy_eV_per_atom": -1.234, "energy_above_hull_meV_per_atom": 78, "cohesive_energy_eV_per_atom": 4.79, "band_gap_eV": 0.0, "states_at_fermi_level_per_eV_per_atom": 0.31, "unenhanced_sommerfeld_coefficient_mJ_per_K2_per_mol_of_atoms": 0.73, "density_g_per_cm3": 6.32, "volume_Å3_per_atom": 12.06, "magnetic_order": "antiferromagnetic", "kind_of_order_is_decided_in_this_method": true, "net_moment_μB_per_formula_unit": 0.0, "dimensions_of_bonding": 3, "is_polar": false, "nearest_neighbours_Å": {"Ru–O": 1.95, "In–O": 2.14}, "neighbours": {"In1": "6 O at 2.14 Å [InO₆ octahedron, angles 78 to 102°]", "In2": "6 O at 2.16 Å [InO₆ octahedron, angles 85 to 93°]", "Ru": "6 O (2 at 1.95, 2 at 1.98 and 2 at 1.99 Å) and 1 Ru at 2.48 Å [RuO₆ octahedron, angles 75 to 101°]", "O1": "2 Ru at 1.99 Å and 1 In at 2.14 Å", "O2": "2 Ru at 1.98 Å and 1 In at 2.16 Å", "O3": "2 Ru at 1.95 Å (79° apart) and 1 In at 2.16 Å"}, "shortest_distances_of_other_pairs_Å": {"In–Ru": 3.13}, "lowest_mixture_of_other_formulas": [{"formula": "Ru2O5", "space_group": "C2/c", "share_of_atoms": 0.389, "formation_energy_eV_per_atom": -1.031, "structure_is_from": "Alexandria"}, {"formula": "RuO2", "space_group": "P4_2/mnm", "share_of_atoms": 0.333, "formation_energy_eV_per_atom": -1.193, "structure_is_from": "the Materials Project"}, {"formula": "In2O3", "space_group": "Ia-3", "share_of_atoms": 0.278, "formation_energy_eV_per_atom": -1.851, "structure_is_from": "the Materials Project"}], "energy_above_that_mixture_meV_per_atom": 78}, "notes_on_the_results": {"notes": ["Through its 6 O, In1 shares edges with 6 Ru. Through its 6 O, In2 shares corners with 12 Ru. Through its 6 O, Ru shares edges with 1 In and 3 Ru, and corners with 4 In."]}, "run_times": {"relaxation_and_ground_state": ["The learned potential PET-MAD, first guess at the structure, which DFT may not use (27 atoms): 14 s on 4 vCPUs (Intel Xeon).", "r²SCAN single point, 15 runs: from 15 s (27 atoms, 112 k-points, light settings) to 4.0 min (54 atoms, 4×4×4 k-mesh, spin-polarised, light settings) on 4 vCPUs, summing to 18 min.", "r²SCAN single point, 3 runs (spin-polarised): from 25 s (54 atoms, 64 k-points, light settings) to 41 s (54 atoms, 144 k-points) on 16 vCPUs, summing to 99 s.", "r²SCAN single point, 2 runs (27 atoms, spin-polarised): 4 s (112 k-points, light settings) and 6 s (288 k-points) on one H100 GPU.", "r²SCAN relaxation, 2 runs (27 atoms, 144 k-points, spin-polarised): 5 s (6 steps) and 5 s (8 steps) on one H100 GPU.", "r²SCAN relaxation, 3 runs (spin-polarised): from 44 s (54 atoms, 72 k-points, 6 steps) to 1.7 min (27 atoms, 144 k-points, 7 steps) on 16 vCPUs (AMD EPYC), summing to 3.5 min.", "r²SCAN relaxation (27 atoms, 144 k-points, 6 steps): 38 s on 4 vCPUs (AMD EPYC).", "r²SCAN relaxation (27 atoms, 144 k-points, spin-polarised, 10 steps): 9.1 min on 16 vCPUs (AMD EPYC).", "r²SCAN single point (27 atoms, 288 k-points, spin-polarised): 20 s on one H100 GPU.", "r²SCAN single point with band energies (54 atoms, 144 k-points, bands at 78 k-points, spin-polarised): 2.2 min on 16 vCPUs (AMD EPYC).", "Together these used 5.6 vCPU-hours and 40 s of an H100."]}}